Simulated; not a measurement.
{"material": "amorphous Al₀.₈Si₀.₂N₁.₀₇ on monolayer WSe₂", "family": "amorphous insulators on monolayer channels", "design": {"channel": "WSe2", "host": "Al", "guest": "Si", "share": 0.2, "nitrogen": 1}, "what": "one periodic stack of amorphous Al₀.₈Si₀.₂N₁.₀₇ and monolayer WSe₂, with two interfaces", "formula": "Al64W12H8N88Se24Si16", "method": "A stack is periodic, with one perfect trigonal prismatic sheet of 12 formula units between the two faces of a film of the insulator. The film was melted and quenched alone by the learned potential PET-MAD, with every mass set to 25 u, and four hydrogens on each face, which extra anions balance (two H₂O in an oxide). Restraints kept it within 21 Å, the anions apart, and each hydrogen on an anion near its face. That potential, with D3's dispersion, laid the sheet on the film and set the stack's height. Then r²SCAN+rVV10 relaxed its atoms for up to about eight steps at Γ, and r²SCAN at one other k-point lined up the sheet and the film's middle by the potentials at their atoms. The insulator's edges are medians over 6 cells of the glass alone, which PET-MAD quenched and r²SCAN relaxed. They are from PBE0 with 1/ε∞ of exact exchange, in one snapshot of PET-MAD's zero-point and 300 K vibrations. The sheet is cut from the 2H crystal, as r²SCAN+rVV10 relaxes that. Its edges are the free sheet's in HSE06, each moved as spin–orbit coupling moves r²SCAN's. The code is our DFT code, but for the crystal, the spin–orbit shifts and the glass's ε∞, which are VASP's.", "check_against_measurements": {"summary": "This method failed its check, against 20 barriers for holes by photoemission on MoS₂ and WS₂ of one or more layers. A change of insulator was 1.31 eV off (root mean square), where 0.5 was allowed and predicting no change gives 1.28. The values were 1.0 eV off, and the worst, one each of TiO₂ and ZnO, 2.5 eV. Three changes of channel on silica were 0.95 eV off, against 0.57. Six conduction edges by internal photoemission were from 0.4 eV too low to 1.4 eV too high. These figures are from before hydrogen was tethered to the anions in the melt. The channel's gap, which the barrier for electrons subtracts, is unchecked, as are the density, the permittivity and the bonds.", "properties": {}}, "caveats": ["The barriers rest on the dipoles of the film's faces, which the potential and the assumed amount of hydrogen set, and the standard errors leave that out. The potential feels no long-range field, and nothing keeps a film unpolarised. So a stack's barriers are for the film's middle, between faces whose own can differ by 2 eV. An insulator that is grown on a sheet may meet it quite differently, and its screening of the sheet's gap isn't included.", "A stack has a gap if r²SCAN gives it over 0.3 eV at its one k-point. The others are averaged in, and the mean is unsound if they are the majority.", "By our own rule, a cell is partly crystallised if its cations' strongest Bragg peak is over half a perfect crystal's. Glassy ones have 0.15 to 0.4 of it, and some lie between.", "The hybrid's gaps of these glasses can miss those of real films by about 2 eV either way. Silica's is 9.9 eV against a measured 8.9 (Afanas'ev and Stesmans, 2000).", "The quick quench leaves defects in some films, such as molecules of water, or silicon with under four anions."], "this_stack": {"electron_barrier_ev": 1.392, "hole_barrier_ev": 1.028, "r2scan_gap_at_one_k_point_ev": 1.347}, "mean_of_all_stacks": {"electron_barrier_ev": 1.267, "hole_barrier_ev": 1.153, "percent_with_a_gap": 100.0}, "partly_crystallised": false, "strongest_bragg_peak_of_the_cations": 0.23, "closest_pair_across_without_hydrogen": {"atoms": "Se–Si", "angstrom": 2.87}, "hydrogens_on_no_anion": 0, "oxygens_with_two_or_more_hydrogens": 0, "silicons_with_under_four_anions": 1, "quench_ps": 13.8, "structure_from_learned_potential": {"lattice_angstrom": [[11.424, 0.0, 0.0], [-5.712, 9.894, 0.0], [0.0, 0.0, 25.899]], "sites_fractional": [["W", 0.1516, 0.6801, 0.0661], ["Se", 0.8195, 0.3452, 0.0021], ["Se", 0.818, 0.3498, 0.1311], ["W", 0.3171, 0.0138, 0.0661], ["Se", 0.9856, 0.6807, 0.0012], ["Se", 0.9811, 0.6781, 0.1278], ["W", 0.1536, 0.1811, 0.0679], ["Se", 0.8186, 0.8515, 0.0017], ["Se", 0.8182, 0.8453, 0.1306], ["W", 0.3184, 0.514, 0.0669], ["Se", 0.9878, 0.1819, 0.0051], ["Se", 0.9866, 0.1816, 0.1323], ["W", 0.4851, 0.8476, 0.0676], ["Se", 0.1515, 0.5126, 0.0026], ["Se", 0.1524, 0.516, 0.1315], ["W", 0.4849, 0.3489, 0.0656], ["Se", 0.1525, 0.0159, 0.002], ["Se", 0.1506, 0.0115, 0.1309], ["W", 0.6518, 0.6815, 0.0654], ["Se", 0.3169, 0.3469, 0.0023], ["Se", 0.3207, 0.3488, 0.1315], ["W", 0.8188, 0.0149, 0.0681], ["Se", 0.4833, 0.6811, 0.0022], ["Se", 0.4864, 0.6804, 0.1307], ["W", 0.6527, 0.182, 0.0673], ["Se", 0.3202, 0.8479, 0.0025], ["Se", 0.3158, 0.8474, 0.1306], ["W", 0.8165, 0.5125, 0.0647], ["Se", 0.486, 0.1806, 0.0022], ["Se", 0.4833, 0.1817, 0.129], ["W", 0.9846, 0.848, 0.0652], ["Se", 0.6507, 0.5146, 0.0007], ["Se", 0.6522, 0.5147, 0.1296], ["W", 0.9858, 0.3482, 0.0678], ["Se", 0.6523, 0.0157, 0.0044], ["Se", 0.6511, 0.015, 0.1324], ["N", 0.7728, 0.6577, 0.5113], ["Al", 0.3923, 0.8277, 0.6502], ["N", 0.7346, 0.2567, 0.3292], ["N", 0.8939, 0.1551, 0.7779], ["Si", 0.9549, 0.9269, 0.3594], ["N", 0.3684, 0.6822, 0.3695], ["N", 0.789, 0.8537, 0.3356], ["N", 0.8613, 0.9008, 0.8515], ["Al", 0.4251, 0.1452, 0.6184], ["Si", 0.6552, 0.1109, 0.367], ["Al", 0.1682, 0.4112, 0.6004], ["N", 0.8376, 0.9311, 0.5662], ["N", 0.0538, 0.4773, 0.6202], ["Al", 0.2738, 0.7295, 0.4239], ["Al", 0.2706, 0.3848, 0.7143], ["N", 0.0635, 0.729, 0.2389], ["N", 0.9764, 0.7458, 0.8256], ["Si", 0.4646, 0.5949, 0.3729], ["N", 0.1256, 0.5552, 0.4284], ["N", 0.2131, 0.8554, 0.4116], ["Al", 0.4279, 0.8236, 0.3145], ["Al", 0.7938, 0.0191, 0.325], ["N", 0.7506, 0.4818, 0.8705], ["N", 0.3741, 0.9871, 0.6503], ["Al", 0.7636, 0.3469, 0.8298], ["N", 0.5451, 0.6894, 0.7264], ["N", 0.6063, 0.9811, 0.3183], ["N", 0.5152, 0.4244, 0.5645], ["Al", 0.8872, 0.3851, 0.5903], ["Si", 0.2275, 0.7777, 0.7353], ["Si", 0.929, 0.9436, 0.6842], ["Al", 0.4993, 0.7947, 0.7635], ["Al", 0.0276, 0.9274, 0.8299], ["Al", 0.6651, 0.1257, 0.2702], ["N", 0.5639, 0.203, 0.2517], ["Al", 0.4602, 0.2824, 0.5194], ["Al", 0.3845, 0.9015, 0.5297], ["N", 0.6116, 0.6416, 0.4096], ["N", 0.0611, 0.9481, 0.5145], ["N", 0.784, 0.5881, 0.2873], ["N", 0.3873, 0.9446, 0.8442], ["N", 0.4069, 0.4021, 0.7624], ["N", 0.7321, 0.1957, 0.49], ["N", 0.0251, 0.3797, 0.3509], ["N", 0.6567, 0.9414, 0.7873], ["Al", 0.4655, 0.0394, 0.7177], ["N", 0.2802, 0.1354, 0.5879], ["Al", 0.8167, 0.1118, 0.4609], ["Al", 0.5658, 0.8464, 0.488], ["Al", 0.1324, 0.4767, 0.7928], ["N", 0.3103, 0.7572, 0.5793], ["N", 0.8868, 0.1403, 0.8946], ["N", 0.0118, 0.2565, 0.4638], ["Al", 0.9839, 0.8913, 0.5845], ["N", 0.6562, 0.1274, 0.715], ["Al", 0.9496, 0.7577, 0.7512], ["Al", 0.4375, 0.1686, 0.3064], ["Si", 0.4598, 0.441, 0.6267], ["N", 0.5511, 0.3443, 0.3349], ["Si", 0.7208, 0.1131, 0.7734], ["N", 0.7864, 0.1838, 0.5981], ["Al", 0.1891, 0.0593, 0.7461], ["N", 0.5996, 0.8691, 0.6464], ["N", 0.4165, 0.7224, 0.8282], ["N", 0.8018, 0.4906, 0.6049], ["Al", 0.6097, 0.315, 0.3967], ["N", 0.0895, 0.9302, 0.3311], ["Al", 0.0114, 0.2131, 0.7224], ["N", 0.8922, 0.4438, 0.2683], ["Al", 0.0331, 0.6197, 0.839], ["N", 0.3377, 0.0276, 0.4999], ["N", 0.3007, 0.4038, 0.6415], ["Al", 0.1459, 0.2791, 0.5153], ["Al", 0.6761, 0.5449, 0.4497], ["Al", 0.6148, 0.6111, 0.5558], ["Si", 0.6605, 0.1396, 0.5491], ["N", 0.9354, 0.4736, 0.5215], ["N", 0.7399, 0.9195, 0.4635], ["N", 0.1732, 0.6839, 0.8856], ["N", 0.793, 0.4575, 0.4183], ["N", 0.3843, 0.1224, 0.7516], ["Al", 0.2727, 0.2816, 0.8209], ["Si", 0.2984, 0.7687, 0.8416], ["N", 0.1864, 0.08, 0.8189], ["N", 0.8516, 0.1648, 0.2719], ["N", 0.4159, 0.2666, 0.8595], ["Al", 0.976, 0.5278, 0.3879], ["Si", 0.7946, 0.9716, 0.8895], ["Al", 0.9062, 0.1068, 0.5971], ["N", 0.0804, 0.2262, 0.5833], ["N", 0.3104, 0.902, 0.3102], ["N", 0.5292, 0.3603, 0.4527], ["N", 0.0684, 0.9823, 0.6448], ["Si", 0.2287, 0.078, 0.5271], ["Al", 0.1784, 0.1794, 0.6335], ["Al", 0.7875, 0.6676, 0.8373], ["N", 0.3277, 0.4243, 0.3859], ["Al", 0.7024, 0.3922, 0.2901], ["Al", 0.8031, 0.3696, 0.4755], ["N", 0.5842, 0.6064, 0.6285], ["N", 0.5079, 0.5749, 0.3113], ["Al", 0.5659, 0.5809, 0.7709], ["N", 0.1429, 0.8703, 0.7291], ["N", 0.9228, 0.5796, 0.7073], ["N", 0.2144, 0.4717, 0.5301], ["N", 0.1776, 0.6704, 0.7879], ["Si", 0.1613, 0.8329, 0.3458], ["Al", 0.1046, 0.9256, 0.4441], ["Al", 0.8868, 0.6035, 0.5468], ["N", 0.8134, 0.7804, 0.6649], ["N", 0.3849, 0.7832, 0.478], ["Al", 0.7439, 0.8171, 0.4092], ["Al", 0.8302, 0.9648, 0.7865], ["Al", 0.6919, 0.6636, 0.313], ["Al", 0.6267, 0.3753, 0.6033], ["Al", 0.9913, 0.2251, 0.39], ["N", 0.5288, 0.1204, 0.3963], ["Al", 0.5384, 0.7144, 0.8682], ["N", 0.1592, 0.3492, 0.8279], ["N", 0.1953, 0.7072, 0.674], ["N", 0.756, 0.6442, 0.7656], ["N", 0.4012, 0.8573, 0.7293], ["Al", 0.3415, 0.2949, 0.4314], ["Al", 0.5669, 0.9793, 0.8484], ["Al", 0.7162, 0.0609, 0.6641], ["N", 0.113, 0.4136, 0.7237], ["Si", 0.6355, 0.736, 0.6711], ["N", 0.0252, 0.1042, 0.3542], ["Al", 0.4171, 0.3874, 0.3219], ["N", 0.7991, 0.1097, 0.3886], ["N", 0.5938, 0.5982, 0.8466], ["Al", 0.0739, 0.4521, 0.4871], ["N", 0.573, 0.9675, 0.5433], ["Al", 0.8639, 0.8737, 0.4981], ["Al", 0.4863, 0.3014, 0.7356], ["Si", 0.9459, 0.6119, 0.2816], ["Al", 0.9741, 0.2613, 0.8388], ["N", 0.6279, 0.8862, 0.8967], ["N", 0.3686, 0.7501, 0.2503], ["N", 0.0154, 0.7395, 0.5976], ["Si", 0.8999, 0.3262, 0.3042], ["Al", 0.0589, 0.5247, 0.6899], ["Al", 0.243, 0.798, 0.2496], ["N", 0.9518, 0.9311, 0.7502], ["N", 0.0408, 0.6626, 0.3393], ["N", 0.1656, 0.1945, 0.71], ["N", 0.5655, 0.2151, 0.5671], ["Al", 0.7693, 0.5019, 0.7455], ["Al", 0.1772, 0.8996, 0.6575], ["N", 0.5043, 0.3239, 0.6598], ["Al", 0.3606, 0.0355, 0.4266], ["N", 0.2524, 0.1133, 0.4049], ["N", 0.8881, 0.0728, 0.6712], ["N", 0.6788, 0.1621, 0.8304], ["Al", 0.2049, 0.4982, 0.3755], ["N", 0.2738, 0.235, 0.4976], ["N", 0.6382, 0.367, 0.7814], ["N", 0.54, 0.7132, 0.5363], ["Al", 0.3599, 0.0883, 0.8245], ["Al", 0.8698, 0.6439, 0.649], ["Si", 0.1811, 0.1065, 0.3434], ["Al", 0.5762, 0.4207, 0.8449], ["Al", 0.1375, 0.666, 0.6055], ["N", 0.2978, 0.2081, 0.3004], ["N", 0.9266, 0.8611, 0.4218], ["Al", 0.3532, 0.6529, 0.5331], ["Al", 0.6435, 0.8672, 0.5783], ["N", 0.9546, 0.4258, 0.8248], ["H", 0.0323, 0.7827, 0.2178], ["H", 0.5216, 0.191, 0.216], ["H", 0.3863, 0.6858, 0.2297], ["H", 0.9114, 0.1645, 0.2428], ["H", 0.8389, 0.1767, 0.9169], ["H", 0.7715, 0.4899, 0.9089], ["H", 0.3911, 0.2491, 0.8977], ["H", 0.178, 0.7155, 0.9221]]}, "structure_after_r2scan": {"lattice_angstrom": [[11.424, 0.0, 0.0], [-5.712, 9.894, 0.0], [0.0, 0.0, 25.899]], "sites_fractional": [["W", 0.1542, 0.7501, 0.0668], ["Se", 0.8226, 0.4165, 0.0029], ["Se", 0.8195, 0.4201, 0.1321], ["W", 0.32, 0.084, 0.0666], ["Se", 0.9889, 0.7506, 0.001], ["Se", 0.9853, 0.7523, 0.1286], ["W", 0.156, 0.2517, 0.0672], ["Se", 0.8228, 0.9203, 0.0009], ["Se", 0.8218, 0.9175, 0.1296], ["W", 0.3205, 0.5842, 0.0676], ["Se", 0.9912, 0.2563, 0.004], ["Se", 0.9882, 0.2505, 0.132], ["W", 0.4879, 0.9173, 0.0668], ["Se", 0.1532, 0.5818, 0.0034], ["Se", 0.1552, 0.5859, 0.1327], ["W", 0.488, 0.42, 0.0661], ["Se", 0.157, 0.0877, 0.001], ["Se", 0.1533, 0.0831, 0.1311], ["W", 0.6543, 0.7514, 0.0649], ["Se", 0.3205, 0.4187, 0.002], ["Se", 0.3223, 0.4183, 0.1319], ["W", 0.8218, 0.0859, 0.0662], ["Se", 0.484, 0.7494, 0.0019], ["Se", 0.4907, 0.7515, 0.1308], ["W", 0.655, 0.2515, 0.0673], ["Se", 0.3211, 0.9173, 0.0023], ["Se", 0.3202, 0.9171, 0.1317], ["W", 0.8195, 0.5844, 0.0656], ["Se", 0.4885, 0.2515, 0.0025], ["Se", 0.4867, 0.2529, 0.1302], ["W", 0.9895, 0.9201, 0.0648], ["Se", 0.6536, 0.5842, 0.0004], ["Se", 0.6549, 0.5866, 0.1304], ["W", 0.9881, 0.4194, 0.0688], ["Se", 0.6535, 0.0851, 0.0022], ["Se", 0.6555, 0.0841, 0.1314], ["N", 0.7707, 0.6413, 0.5106], ["Al", 0.3918, 0.8133, 0.6508], ["N", 0.7321, 0.2385, 0.3277], ["N", 0.8959, 0.1435, 0.7785], ["Si", 0.9524, 0.9101, 0.3593], ["N", 0.3667, 0.6654, 0.3688], ["N", 0.787, 0.8366, 0.3353], ["N", 0.866, 0.8955, 0.8542], ["Al", 0.425, 0.1316, 0.6182], ["Si", 0.6537, 0.0942, 0.3666], ["Al", 0.1675, 0.3972, 0.6001], ["N", 0.8366, 0.9163, 0.5658], ["N", 0.0538, 0.4643, 0.6197], ["Al", 0.2724, 0.713, 0.4238], ["Al", 0.2719, 0.3712, 0.7141], ["N", 0.0588, 0.7095, 0.2361], ["N", 0.9765, 0.7333, 0.8266], ["Si", 0.4623, 0.5775, 0.3719], ["N", 0.1242, 0.5388, 0.4277], ["N", 0.2111, 0.8386, 0.4112], ["Al", 0.4254, 0.8078, 0.314], ["Al", 0.7916, 0.0013, 0.3246], ["N", 0.7495, 0.4685, 0.8711], ["N", 0.3751, 0.9742, 0.6506], ["Al", 0.7651, 0.3359, 0.8303], ["N", 0.5463, 0.6774, 0.727], ["N", 0.6042, 0.9638, 0.3182], ["N", 0.5133, 0.4095, 0.5644], ["Al", 0.8861, 0.3703, 0.5905], ["Si", 0.2284, 0.7642, 0.7357], ["Si", 0.9281, 0.9294, 0.6848], ["Al", 0.5007, 0.7834, 0.7643], ["Al", 0.0278, 0.915, 0.8315], ["Al", 0.663, 0.1081, 0.2699], ["N", 0.5593, 0.1797, 0.2496], ["Al", 0.4598, 0.2676, 0.5194], ["Al", 0.3842, 0.8868, 0.5297], ["N", 0.611, 0.624, 0.4079], ["N", 0.0601, 0.9338, 0.5141], ["N", 0.7826, 0.57, 0.2876], ["N", 0.3905, 0.9351, 0.845], ["N", 0.4072, 0.3894, 0.7623], ["N", 0.7304, 0.1787, 0.4894], ["N", 0.022, 0.3634, 0.3506], ["N", 0.6583, 0.9291, 0.7889], ["Al", 0.4662, 0.0267, 0.7182], ["N", 0.2787, 0.1192, 0.5879], ["Al", 0.815, 0.0951, 0.4606], ["Al", 0.565, 0.8316, 0.4881], ["Al", 0.1332, 0.4639, 0.7924], ["N", 0.3097, 0.7432, 0.5794], ["N", 0.8914, 0.1346, 0.8967], ["N", 0.0103, 0.2411, 0.4633], ["Al", 0.9838, 0.8769, 0.5845], ["N", 0.6574, 0.1138, 0.7158], ["Al", 0.9498, 0.7448, 0.7518], ["Al", 0.4319, 0.149, 0.303], ["Si", 0.4592, 0.426, 0.6268], ["N", 0.5466, 0.3234, 0.3332], ["Si", 0.7229, 0.1005, 0.7743], ["N", 0.7851, 0.1687, 0.5981], ["Al", 0.188, 0.0452, 0.747], ["N", 0.5994, 0.8547, 0.6465], ["N", 0.4192, 0.7117, 0.8293], ["N", 0.8008, 0.4762, 0.6046], ["Al", 0.606, 0.2969, 0.3956], ["N", 0.0869, 0.913, 0.3309], ["Al", 0.0124, 0.1996, 0.7226], ["N", 0.892, 0.4266, 0.2677], ["Al", 0.0368, 0.6094, 0.8396], ["N", 0.3369, 0.0123, 0.4996], ["N", 0.2998, 0.389, 0.6411], ["Al", 0.1452, 0.2644, 0.515], ["Al", 0.6759, 0.5285, 0.4487], ["Al", 0.613, 0.5954, 0.5556], ["Si", 0.6594, 0.1243, 0.5489], ["N", 0.9318, 0.4565, 0.5211], ["N", 0.7379, 0.903, 0.4629], ["N", 0.1762, 0.6802, 0.887], ["N", 0.7904, 0.4393, 0.4173], ["N", 0.3838, 0.1085, 0.7522], ["Al", 0.2736, 0.2703, 0.8209], ["Si", 0.3021, 0.7592, 0.8422], ["N", 0.1867, 0.0669, 0.8194], ["N", 0.8489, 0.1457, 0.271], ["N", 0.4153, 0.2549, 0.8599], ["Al", 0.974, 0.5079, 0.3863], ["Si", 0.8002, 0.9654, 0.8932], ["Al", 0.9055, 0.0917, 0.5969], ["N", 0.0799, 0.2121, 0.5831], ["N", 0.3069, 0.8867, 0.3091], ["N", 0.5282, 0.3438, 0.4521], ["N", 0.0674, 0.9677, 0.645], ["Si", 0.2278, 0.0621, 0.527], ["Al", 0.1783, 0.1656, 0.6335], ["Al", 0.7877, 0.6499, 0.8376], ["N", 0.3261, 0.4075, 0.3856], ["Al", 0.7016, 0.375, 0.2905], ["Al", 0.7995, 0.3524, 0.4751], ["N", 0.5834, 0.5916, 0.6287], ["N", 0.5055, 0.5557, 0.3104], ["Al", 0.5671, 0.5679, 0.7711], ["N", 0.1429, 0.8568, 0.7298], ["N", 0.9226, 0.5655, 0.707], ["N", 0.2131, 0.4569, 0.5296], ["N", 0.1806, 0.658, 0.7888], ["Si", 0.1588, 0.8157, 0.3459], ["Al", 0.1029, 0.9102, 0.4437], ["Al", 0.885, 0.5879, 0.5465], ["N", 0.8128, 0.7667, 0.6651], ["N", 0.3844, 0.768, 0.4778], ["Al", 0.7415, 0.8002, 0.4089], ["Al", 0.8327, 0.9541, 0.7885], ["Al", 0.6897, 0.6448, 0.3135], ["Al", 0.6258, 0.3612, 0.603], ["Al", 0.9893, 0.2085, 0.3898], ["N", 0.528, 0.1032, 0.3963], ["Al", 0.5479, 0.7106, 0.8673], ["N", 0.1604, 0.3384, 0.8286], ["N", 0.196, 0.6931, 0.6742], ["N", 0.7582, 0.6303, 0.7657], ["N", 0.4021, 0.8443, 0.7295], ["Al", 0.3396, 0.2776, 0.4312], ["Al", 0.5701, 0.9704, 0.8499], ["Al", 0.7162, 0.0464, 0.6645], ["N", 0.1146, 0.4006, 0.7233], ["Si", 0.6351, 0.7217, 0.6714], ["N", 0.0236, 0.0872, 0.3543], ["Al", 0.4137, 0.3687, 0.3211], ["N", 0.7979, 0.0938, 0.388], ["N", 0.5968, 0.5883, 0.8465], ["Al", 0.072, 0.4366, 0.4868], ["N", 0.5723, 0.9524, 0.5432], ["Al", 0.8617, 0.8569, 0.498], ["Al", 0.4859, 0.2877, 0.736], ["Si", 0.9442, 0.594, 0.2806], ["Al", 0.9757, 0.2515, 0.8395], ["N", 0.6321, 0.8804, 0.8991], ["N", 0.3643, 0.7327, 0.2497], ["N", 0.0131, 0.7244, 0.5965], ["Si", 0.898, 0.3076, 0.3032], ["Al", 0.0584, 0.5106, 0.6896], ["Al", 0.2372, 0.7782, 0.2498], ["N", 0.9516, 0.9187, 0.751], ["N", 0.0396, 0.6454, 0.3383], ["N", 0.1666, 0.181, 0.7098], ["N", 0.5649, 0.2015, 0.5659], ["Al", 0.7696, 0.4872, 0.7453], ["Al", 0.1793, 0.8894, 0.6585], ["N", 0.5028, 0.3085, 0.6595], ["Al", 0.3598, 0.0194, 0.4264], ["N", 0.2512, 0.0962, 0.4043], ["N", 0.8884, 0.0593, 0.6715], ["N", 0.6826, 0.1521, 0.831], ["Al", 0.2029, 0.4809, 0.3755], ["N", 0.2731, 0.2196, 0.4974], ["N", 0.6381, 0.3542, 0.7819], ["N", 0.5392, 0.6983, 0.5363], ["Al", 0.3608, 0.0768, 0.8251], ["Al", 0.869, 0.6296, 0.6488], ["Si", 0.1786, 0.0894, 0.343], ["Al", 0.5754, 0.4076, 0.8453], ["Al", 0.1374, 0.6537, 0.6057], ["N", 0.2932, 0.1902, 0.2992], ["N", 0.9243, 0.8443, 0.4216], ["Al", 0.3521, 0.6382, 0.5332], ["Al", 0.6428, 0.8522, 0.5783], ["N", 0.9565, 0.416, 0.8252], ["H", 0.0329, 0.7791, 0.2257], ["H", 0.5196, 0.1671, 0.2135], ["H", 0.376, 0.6595, 0.2329], ["H", 0.9086, 0.1463, 0.2417], ["H", 0.8381, 0.1695, 0.9166], ["H", 0.7711, 0.4771, 0.9094], ["H", 0.3896, 0.2364, 0.8979], ["H", 0.1823, 0.7329, 0.9191]]}, "definitions": "The barrier for holes is the channel's valence edge less the insulator's, and that for electrons is the insulator's conduction edge less the channel's. By our own rule, the glass's valence edge passes over one filled level for every 20 anions, which in oxides usually puts it 0.2 to 0.7 eV under the highest, and with nitrogen can put it further. Its conduction edge passes over up to as many empty levels that are spread over fewer than ten atoms.", "run_times": ["r²SCAN and HSE06 on the channel in our DFT code, 2 runs (3 to 12 atoms): 24 to 45 s each on 16 vCPUs (AMD EPYC, Intel Xeon).", "melt, quench and vibrations of the glass with PET-MAD, 6 runs (124 atoms): 2,650 to 3,877 s each on 4 vCPUs (AMD EPYC).", "r²SCAN relaxation of the glass in our DFT code, 6 runs (124 atoms): 91 to 128 s each on 16 vCPUs (AMD EPYC, Intel Xeon).", "levels of the glass in our DFT code, once with HSE06 and twice with dielectric-dependent PBE0, 6 runs (124 atoms): 91 to 325 s each on 16 vCPUs (AMD EPYC).", "melt and quench of the film with PET-MAD, 16 runs (176 atoms): 1,138 to 3,242 s each on 4 vCPUs (AMD EPYC, Intel Xeon).", "relaxation of the sheet on the film with PET-MAD and D3, 16 runs (212 atoms): 374 to 795 s each on 4 vCPUs (AMD EPYC, Intel Xeon).", "r²SCAN+rVV10 relaxation of the stack in our DFT code, 16 runs (212 atoms): 62 to 147 s each on 16 vCPUs (AMD EPYC, Intel Xeon)."]}